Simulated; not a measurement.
{"formula": "LaTaON2", "space_group": "Pmc2_1", "property": "phonon spectrum", "method": {"name": "harmonic phonons by finite displacements in r²SCAN", "program": "The DFT code for the forces and phonopy 4.13 for the interpolation, with our own scripts for the force constants and sums", "known_error": "In our tests of r²SCAN on insulators without moments, the highest optical frequency at Γ, without any longitudinal shift, was typically 1.3% from the measured one (91 crystals) and the entropy at 298 K 1.2% (62), with nine in ten within about 6 and 4%, but one soft polar mode was 30% too low."}, "notes": ["The force constants are from frozen waves at 8 distinct wavevectors, on a superlattice that is at least 8 Å across.", "The LO–TO splitting is from Born charges and ε∞ found by perturbation theory with r²SCAN.", "The optical frequencies at Γ are without the shift of the longitudinal modes.", "On a superlattice under 10 Å across the displacements may be off by 5% or more, since it has few of the long waves on which they rest.", "The sums over the modes are given whether or not the crystal survives to each temperature, and leave out anharmonicity and thermal expansion.", "An instability between the calculated wavevectors could be missed, as could a weak one to a uniform strain.", "The Debye temperature is that of a Debye spectrum with the same mean frequency, and can lie far from the usual one, which rests on the sound waves.", "The dispersion's lines are in the reciprocal axes of the conventional cell, and run from Γ up to the wave that doubles the primitive cell. A point with * is interpolated, which is least sure for the lowest branches, and can make a real mode imaginary. At ζ = 0 the longitudinal modes have their shift for that direction. On a superlattice under 10 Å across, a low mode with * can be off by half or more, as one was in our test of HfVGe.", "Wavevectors q are in the reciprocal axes of the conventional cell.", "The values leave out spin–orbit coupling.", "The remaining notes are on the crystal's structure and ground state.", "The gap in r²SCAN is typically 20 to 30% too narrow, by our tests."], "structure": {"cell": {"a": 4.083, "b": 5.685, "c": 5.747}, "sites": [["La", "2a", 0, 0.2477, 0], ["Ta", "2b", 0.5, 0.2594, 0.4846], ["O", "2b", 0.5, 0.0583, 0.1437], ["N", "2a", 0, 0.2185, 0.4501], ["N", "2b", 0.5, 0.4587, 0.7545]], "relaxed_in": "r²SCAN", "starting_structure": "a calculated one from the Open Quantum Materials Database"}, "values": {"has_imaginary_modes": false, "highest_frequency_cm-1": 952, "optical_frequencies_at_gamma_cm-1": [67, 78, 94, 106, 108, 115, 125, 177, 189, 202, 229, 250, 269, 272, 275, 290, 381, 393, 395, 406, 470, 532, 547, 558, 600, 728, 925], "highest_longitudinal_frequency_at_gamma_cm-1": 952, "frequencies_at_zone_boundary_cm-1": {"q = (1/2, 0, 0)": [39, 49, 93, 105, 108, 108, 125, 140, 147, 165, 206, 209, 224, 229, 231, 268, 287, 341, 357, 368, 418, 467, 500, 503, 514, 515, 645, 697, 849, 948], "q = (0, 1/2, 0)": [55, 63, 71, 83, 108, 113, 115, 120, 142, 148, 166, 187, 258, 259, 265, 290, 303, 313, 324, 375, 377, 382, 467, 481, 563, 576, 583, 665, 727, 947], "q = (0, 0, 1/2)": [65, 65, 68, 68, 105, 105, 111, 111, 149, 149, 172, 172, 257, 257, 261, 261, 326, 326, 362, 362, 380, 380, 469, 469, 564, 564, 574, 574, 894, 894], "q = (0, 1/2, 1/2)": [70, 70, 81, 81, 109, 109, 113, 113, 158, 158, 188, 188, 254, 254, 256, 256, 324, 324, 361, 361, 367, 367, 482, 482, 550, 550, 572, 572, 879, 879], "q = (1/2, 1/2, 0)": [74, 88, 97, 104, 108, 111, 134, 135, 182, 201, 205, 216, 220, 241, 244, 267, 280, 283, 354, 416, 422, 458, 522, 522, 525, 535, 657, 688, 849, 951], "q = (1/2, 1/2, 1/2)": [76, 76, 91, 91, 105, 105, 130, 130, 141, 141, 223, 223, 233, 233, 308, 308, 357, 357, 377, 377, 395, 395, 503, 503, 539, 539, 675, 675, 910, 910], "q = (1/2, 0, 1/2)": [81, 81, 100, 100, 101, 101, 160, 160, 171, 171, 201, 201, 237, 237, 263, 263, 288, 288, 379, 379, 443, 443, 520, 520, 521, 521, 679, 679, 910, 910]}, "dispersion_cm-1": {"(ζ, 0, 0)": {"ζ = 0": [0, 0, 0, 67, 78, 94, 106, 115, 125, 133, 189, 202, 229, 250, 269, 272, 275, 290, 376, 393, 395, 406, 470, 487, 532, 547, 558, 728, 771, 925], "ζ = 1/4*": [61, 64, 96, 98, 113, 113, 131, 133, 144, 169, 189, 194, 239, 249, 255, 265, 285, 291, 315, 340, 448, 449, 478, 503, 521, 533, 611, 713, 811, 931], "ζ = 1/2": [39, 49, 93, 105, 108, 108, 125, 140, 147, 165, 206, 209, 224, 229, 231, 268, 287, 341, 357, 368, 418, 467, 500, 503, 514, 515, 645, 697, 849, 948]}, "(0, ζ, 0)": {"ζ = 0": [0, 0, 0, 67, 78, 97, 106, 108, 125, 147, 177, 189, 205, 229, 263, 272, 275, 290, 381, 393, 395, 401, 457, 499, 532, 547, 600, 661, 728, 952], "ζ = 1/4*": [43, 44, 69, 80, 87, 102, 102, 121, 128, 147, 181, 199, 205, 248, 257, 276, 299, 303, 350, 389, 390, 390, 462, 487, 546, 563, 594, 663, 727, 950], "ζ = 1/2": [55, 63, 71, 83, 108, 113, 115, 120, 142, 148, 166, 187, 258, 259, 265, 290, 303, 313, 324, 375, 377, 382, 467, 481, 563, 576, 583, 665, 727, 947]}, "(0, 0, ζ)": {"ζ = 0": [0, 0, 0, 67, 85, 94, 106, 108, 115, 133, 177, 189, 202, 250, 267, 269, 272, 290, 381, 393, 395, 406, 460, 470, 532, 548, 558, 600, 858, 925], "ζ = 1/4*": [36, 45, 71, 72, 90, 97, 105, 114, 128, 132, 183, 196, 201, 256, 258, 285, 291, 307, 374, 375, 382, 403, 465, 469, 547, 556, 561, 593, 869, 917], "ζ = 1/2": [65, 65, 68, 68, 105, 105, 111, 111, 149, 149, 172, 172, 257, 257, 261, 261, 326, 326, 362, 362, 380, 380, 469, 469, 564, 564, 574, 574, 894, 894]}}, "density_of_states": {"bin_width_cm-1": 50, "percent_of_modes": [1, 13, 14, 10, 8, 10, 6, 6, 4, 4, 9, 3, 2, 3, 0, 0, 1, 2, 3, 0]}, "mean_frequency_cm-1": 327, "mean_frequency_by_element_cm-1": {"La": 119, "Ta": 170, "O": 408, "N": 468}, "debye_temperature_of_the_mean_frequency_K": 627, "widest_gap_cm-1": 0, "zero_point_energy_meV_per_atom": 60.8, "vibrational_free_energy_meV_per_atom": {"50 K": 60, "100 K": 58, "200 K": 46, "298 K": 26, "600 K": -72, "1000 K": -258}, "vibrational_entropy_J_per_K_mol_atoms": {"50 K": 2.1, "100 K": 6.8, "200 K": 15.9, "298 K": 23.1, "600 K": 38.3, "1000 K": 50.5}, "isochoric_heat_capacity_J_per_K_mol_atoms": {"50 K": 4.3, "100 K": 9.7, "200 K": 16.4, "298 K": 19.7, "600 K": 23.3, "1000 K": 24.3}, "isochoric_specific_heat_at_298_K_J_per_g_K": 0.271, "mean_on_site_force_constant_N_per_m": {"La": 148, "Ta": 409, "O": 178, "N": 224}, "rms_displacement_along_one_axis_at_298_K_Å": {"La": 0.077, "Ta": 0.056, "O": 0.077, "N": 0.085}, "rms_displacement_along_one_axis_at_0_K_Å": {"La": 0.035, "Ta": 0.027, "O": 0.055, "N": 0.059}, "rms_displacement_by_axis_at_298_K_Å": {"La": {"a": 0.066, "b": 0.083, "c": 0.081}, "Ta": {"a": 0.062, "b": 0.053, "c": 0.054}, "O": {"a": 0.08, "b": 0.069, "c": 0.081}, "N": {"a": 0.083, "b": 0.088, "c": 0.084}}}, "ground_state": {"method": "r²SCAN", "program": "dft", "energy_above_hull_meV_per_atom": 11, "magnetic_order": "none"}, "notes_on_the_results": {"notes": ["The zone's boundary is listed only where a wave doubles the cell. The softest mode there has 59% of its kinetic energy on N, 20% on La and 14% on O. N moves furthest.", "The spectrum has no gap wider than 6 cm⁻¹.", "The remaining notes are on the crystal's structure and ground state.", "The crystal lies 11 meV per atom above another structure of this formula, one from OQMD in space group P1."]}, "run_times": {"this_property": ["r²SCAN single point, 21 runs (10 atoms, 192 k-points): 23 to 35 s each on 4 vCPUs (Intel Xeon), summing to 12 min.", "r²SCAN single point, 62 runs (20 atoms, 96 k-points): 8 to 30 s each on 16 vCPUs, summing to 13 min.", "r²SCAN DFPT permittivity and Born charges with their ground state (10 atoms, 120 k-points, further k-points of its own for the field's response): 18 s on 16 vCPUs (AMD EPYC).", "phonopy, phonon spectrum and thermal properties from given force constants (10 atoms): 2 s on 4 vCPUs (AMD EPYC).", "phonopy, phonon density of states from given force constants (10 atoms): 2 s on 4 vCPUs (AMD EPYC).", "phonopy, phonon dispersion from given force constants (10 atoms): 1 s on 4 vCPUs (AMD EPYC).", "Together these used 4.4 vCPU-hours."]}}